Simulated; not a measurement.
{"formula": "BaSr(CN2)Br2", "space_group": "Cm", "property": "refractive index and optical absorption", "method": {"name": "r²SCAN by independent particles, moved to HSE06's gap, without excitons, local fields, phonons or spin–orbit coupling", "program": "dft", "known_error": "In our tests on 54 crystals with direct gaps over 1.2 eV, it missed the refractive index measured below the gap by 3% on average, while Abbe numbers were about a quarter too high, and absorption near the edge was often only half the measured."}, "notes": ["Local fields, which are strong in a molecule or a molecular ion, would lower the index most along its bonds, and can halve the birefringence.", "The onsets rest on HSE06's gap, which is too narrow in such halides, and leave out excitons, which lower a real edge and so take back part of that error. In our tests on five, that gap lay from 1.5 eV under the measured edge of absorption to 0.3 above it.", "Coordinates of k are in the reciprocal axes of the conventional cell.", "The remaining notes are on the crystal's structure and ground state.", "The gap in r²SCAN is typically 20 to 30% too narrow, by our tests."], "values": {"refractive_index_at_long_wavelengths": 1.81, "electronic_permittivity": 3.27, "refractive_index_at_589_nm": 1.84, "refractive_index_at_589_nm_by_polarisation": {"along b": 1.75, "at 22° from c": 1.76, "at 15° from a": 2.0}, "birefringence_at_long_wavelengths": 0.227, "birefringence_at_589_nm": 0.25, "abbe_number": 34, "onset_of_direct_absorption_at_1_per_μm_eV": 5.52, "onset_above_band_gap_eV": 0.48, "onset_of_direct_absorption_at_10_per_μm_eV": 5.62, "direct_absorption_at_589_nm_per_μm": 0, "efficiency_of_an_ideal_solar_cell_0.5_μm_thick_by_direct_absorption_percent": 0.0}, "structure": {"cell": {"a": 10.132, "b": 4.509, "c": 7.705, "beta": 96.75}, "sites": [["Ba", "2a", 0, 0, 0], ["Sr", "2a", 0.358, 0, 0.5714], ["C", "2a", 0.675, 0, 0.773], ["N", "2a", 0.5624, 0, 0.8185], ["N", "2a", 0.7875, 0, 0.7274], ["Br", "2a", 0.0473, 0, 0.4477], ["Br", "2a", 0.3108, 0, 0.1495]], "relaxed_in": "r²SCAN", "starting_structure": "a calculated one from the Open Quantum Materials Database"}, "ground_state": {"method": "r²SCAN", "program": "dft", "energy_above_hull_meV_per_atom": 16, "magnetic_order": "none"}, "notes_on_the_results": {"notes": ["Every transition is moved up by 0.73 eV, which makes the least direct gap 5.38 eV, as in HSE06. The band gap in HSE06 is 5.04 eV, and without phonons nothing is absorbed between the two.", "The transition across r²SCAN's least direct gap, at the zone-boundary point k = (1, 0, 0), is weak: its Kane energy 2|p|²/m is 0.03 eV, as a mean over polarisations. The first transition at that point whose mean Kane energy is 1 eV or more lies 0.90 eV higher.", "The polarisations' onsets lie close together: their spread, from where one reaches 1 per μm to where all do, is 0.06 eV.", "Up to 12 eV, the mean ε₂, smoothed by 0.1 eV, has peaks of 1.7 at 5.8 eV and 5.6 at 8.2 eV."]}, "run_times": {"this_property": ["HSE06 single point with band energies (7 atoms, 30 k-points, bands at 7 k-points): 12 s on 16 vCPUs (Intel Xeon).", "r²SCAN single point with independent-particle optics (7 atoms, 96 k-points, 24-point k-mesh for the optics, 67 bands, k·p interpolation between the k-points): 48 s on 4 vCPUs (Intel Xeon).", "r²SCAN single point with independent-particle optics (7 atoms, 96 k-points, 1 k-point for the optics, 29 empty bands): 20 s on 4 vCPUs (Intel Xeon).", "Together these used 7.7 vCPU-minutes."]}}